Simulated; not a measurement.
{"subject": "a clean grain boundary", "material": "Ru (hcp)", "boundary": "Σ7 (0001) twist boundary", "method": "Plane-wave PAW DFT in our DFT code, at 0 K, without vibrations or spin–orbit coupling. The cell is a periodic bicrystal of 84 atoms, with two equivalent boundaries about 13 Å apart. r²SCAN relaxed its atoms (to 0.01 eV/Å, from a shaken start in place of the program's test for saddles) and its third vector, with the other two held at r²SCAN's bulk lattice. The boundary's energy is the bicrystal's excess over the perfect crystal, on the same k-points in the plane. The work of separation is the energy to part one boundary into two faces in the same repeat, so it has no plastic work and no larger reconstruction. The faces are as the cut leaves them, and may keep part of the boundary. r²SCAN relaxed the faces on a coarser mesh, and their energy is on the bicrystal's. The values in PBEsol and RPBE are single points on r²SCAN's structures, scaled evenly to each method's own bulk volume. The bicrystal's mesh has 72 k-points, a Gaussian smearing of 0.15 eV is extrapolated to none, and the smooth cutoff's middle is 450 eV in r²SCAN, 450 eV in PBEsol and 450 eV in RPBE. The search for lower electronic states was on for these energies.", "search": "Potentials only proposed the structures. 5,149 trials, many with annealing, varied the grains' slide and the boundary's number of atoms, in repeats of up to 2 coincidence cells. Most ran on the learned potential NEP89, and the learned potential PET-MAD ranked the best. The first two searches, which were independent, ended on the same energy. r²SCAN relaxed 3 candidates, and this is the lowest that ended soundly, or the simplest within 0.003 J/m² plus 0.7% of it. The cut is the weakest that the potential found among 82 flat and wavy ones.", "lab_check": "This sort missed its lab check, of clean boundaries in metals. The median of three of our higher-energy boundaries stood for a polycrystal. The energies were measured hot, and ours are at 0 K. Works of separation are unchecked.", "our_tests": "These are of samples from all our crystals. Of 62 boundaries searched again, about three times as long and from other seeds, 4 fell by 3 to 5% in energy and no other by over 1%. In 30, grains 1.7 times as thick changed the energy by 1.3% on average (at most 6.5%), and the excess volume by 0.03 Å (10% of its mean). Relaxing 13 again, with no symmetry and the program's own tolerances and test for saddles, left 12 within 0.5%, while one grain of the other transformed. On six, VASP's r²SCAN was within 3% of our DFT code's in the work of separation, and in the energy within 4%, or 0.003 J/m² for a twin of 0.02.", "geometry": {"disorientation_deg": 21.8, "lower_grain's_directions": {"x": "[3-1-20]", "y": "[-15-40]"}, "r²SCAN_lattice_constants_A": [2.704, 2.704, 4.262], "in_series": ["twist on (0001), at 21.8° (the twist angle)"]}, "boundary_energy_J_m2": {"r²SCAN": 1.16, "PBEsol": 1.212, "RPBE": 1.051}, "work_of_separation_J_m2": {"r²SCAN": 4.52, "PBEsol": 4.85, "RPBE": 3.76}, "agreement": "The methods agree on the sign of the boundary's energy, and span 14% of r²SCAN's value. The methods agree on the sign of the work of separation, and span 24% of r²SCAN's value.", "r²SCAN_form": {"about": "A bond joins atoms within 3.24 Å. An atom is disturbed if its nearest shells, of twelve or more atoms, lie, as a root mean square, over a tenth of the shortest bond from their places in either grain. A hole's radius is the distance from its middle to the nearest nucleus. Counts are for one boundary.", "excess_volume_A3_per_A2": 0.14, "repeat_in_coincidence_cells": 1, "repeat's_area_A2": 44.3, "the_boundary's_plane_is": "no mirror or glide plane", "disturbed_atoms_per_nm2": 31.6, "net_bonds_missing_per_nm2": 6.8, "bonds_cut_in_separation_per_nm2": 40.6, "shortest_distances_A": {"bicrystal": {"Ru–Ru": 2.48}, "bulk": {"Ru–Ru": 2.64}}, "roomiest_hole's_radius_A": {"bicrystal": 1.98, "bulk": 1.89}}, "r²SCAN_sites": {"about": "The 3 most disturbed of the boundary's unlike sites, and then the bulk's.", "columns": ["element", "height_over_the_boundary_A", "in_each_repeat", "bonds", "shortest_bond_A", "mean_bond_A", "voronoi_volume_A3", "bader_charge_e"], "rows": [["Ru", 1.09, 2, 12, 2.65, 2.69, 13.8, -0.04], ["Ru", 1.19, 6, 11, 2.48, 2.7, 14.1, 0.0], ["Ru", 1.16, 6, 12, 2.6, 2.71, 14.0, -0.02], ["Ru", "bulk", null, 12, 2.64, 2.67, 13.5, 0.0]]}, "r²SCAN_other_forms": [{"repeat_in_coincidence_cells": 1, "boundary_energy_J_m2": 1.169, "excess_volume_A3_per_A2": 0.14}, {"repeat_in_coincidence_cells": 1, "boundary_energy_J_m2": 1.171, "excess_volume_A3_per_A2": 0.14}], "r²SCAN_structure": {"about": "The relaxed bicrystal, in Cartesian Å. One boundary lies at z = 12.92, and the other at about 0.", "cell": [[6.196, 3.577, 0.0], [-6.196, 3.577, 0.0], [0.0, 0.0, 25.844]], "atoms": ["Ru 2.07 3.58 1.09", "Ru -0.60 4.10 1.16", "Ru -2.34 2.05 1.16", "Ru -3.25 4.58 1.16", "Ru 0.36 1.55 1.19", "Ru 1.16 6.06 1.19", "Ru 4.67 3.12 1.19", "Ru -4.71 4.07 3.25", "Ru -1.17 1.04 3.25", "Ru -0.31 5.62 3.25", "Ru 3.24 2.55 3.26", "Ru 0.59 3.08 3.26", "Ru 2.37 5.10 3.26", "Ru -2.07 3.58 3.30", "Ru 2.07 3.58 5.36", "Ru -2.36 2.05 5.38", "Ru -0.59 4.09 5.38", "Ru -3.24 4.60 5.38", "Ru 0.30 1.53 5.39", "Ru 1.18 6.13 5.39", "Ru 4.72 3.07 5.39", "Ru -0.30 5.62 7.53", "Ru -1.18 1.03 7.53", "Ru -4.72 4.08 7.53", "Ru 2.36 5.11 7.54", "Ru 0.59 3.07 7.54", "Ru 3.24 2.55 7.54", "Ru -2.07 3.58 7.56", "Ru 2.07 3.58 9.62", "Ru -3.24 4.60 9.67", "Ru -0.59 4.08 9.67", "Ru -2.37 2.05 9.67", "Ru 4.71 3.08 9.67", "Ru 1.17 6.11 9.67", "Ru 0.31 1.53 9.67", "Ru -0.36 5.61 11.74", "Ru -1.16 1.09 11.74", "Ru -4.67 4.03 11.74", "Ru 0.60 3.05 11.77", "Ru 2.34 5.11 11.77", "Ru 3.25 2.57 11.77", "Ru -2.07 3.58 11.83", "Ru 2.07 3.58 14.02", "Ru -2.34 5.11 14.08", "Ru -3.25 2.57 14.08", "Ru -0.60 3.05 14.08", "Ru 4.67 4.03 14.11", "Ru 0.36 5.61 14.11", "Ru 1.16 1.09 14.11", "Ru -0.31 1.53 16.18", "Ru -1.17 6.11 16.18", "Ru -4.71 3.08 16.18", "Ru 3.24 4.60 16.18", "Ru 0.59 4.08 16.18", "Ru 2.37 2.05 16.18", "Ru -2.07 3.58 16.22", "Ru 2.07 3.58 18.28", "Ru -3.24 2.55 18.30", "Ru -0.59 3.07 18.30", "Ru -2.36 5.11 18.30", "Ru 1.18 1.03 18.31", "Ru 0.30 5.62 18.31", "Ru 4.72 4.08 18.31", "Ru -1.18 6.13 20.45", "Ru -0.30 1.53 20.45", "Ru -4.72 3.07 20.45", "Ru 3.24 4.60 20.46", "Ru 0.59 4.09 20.46", "Ru 2.36 2.05 20.46", "Ru -2.07 3.58 20.48", "Ru 2.07 3.58 22.55", "Ru -3.24 2.55 22.59", "Ru -0.59 3.08 22.59", "Ru -2.37 5.10 22.59", "Ru 0.31 5.62 22.59", "Ru 1.17 1.04 22.59", "Ru 4.71 4.07 22.59", "Ru -4.67 3.12 24.66", "Ru -0.36 1.55 24.66", "Ru -1.16 6.06 24.66", "Ru 2.34 2.05 24.69", "Ru 3.25 4.58 24.69", "Ru 0.60 4.10 24.69", "Ru -2.07 3.58 24.75"]}, "run_times": ["search for the boundary's low forms, on the learned potential NEP89 (in LAMMPS) and the learned potential PET-MAD, 2 runs: 1,229 to 1,284 s each on 16 vCPUs (AMD EPYC).", "r²SCAN relaxation of the bulk, in our DFT code (2 atoms): 21 s on 16 vCPUs (AMD EPYC).", "r²SCAN relaxation of one form of the boundary, with single points of it and of the perfect crystal, in our DFT code, 3 runs (84 atoms): 129 to 463 s each on 16 vCPUs (AMD EPYC).", "search for the boundary's lowest vacancy and self-interstitial, on the search's potentials (252 atoms): 218 s on 16 vCPUs (AMD EPYC).", "r²SCAN relaxation of the boundary's supercell, in our DFT code, 2 runs (252 atoms): 31 to 85 s each on 32 vCPUs (AMD EPYC).", "search for the weakest cut, on the learned potential PET-MAD (84 atoms): 99 s on 16 vCPUs (AMD EPYC).", "r²SCAN relaxation and single point of the cleaved cell, in our DFT code (84 atoms): 720 s on 16 vCPUs (AMD EPYC).", "r²SCAN single points of the bicrystal and the perfect crystal, in our DFT code, 3 runs (84 atoms): 455 to 802 s each on 16 vCPUs (AMD EPYC).", "PBEsol relaxation of the bulk, in our DFT code (2 atoms): 17 s on 16 vCPUs (AMD EPYC).", "PBEsol single points of the bicrystal and the perfect crystal, in our DFT code (84 atoms): 308 s on 16 vCPUs (AMD EPYC).", "PBEsol single point of the cleaved cell, in our DFT code (84 atoms): 414 s on 16 vCPUs (AMD EPYC).", "RPBE relaxation of the bulk, in our DFT code (2 atoms): 17 s on 16 vCPUs (AMD EPYC).", "RPBE single points of the bicrystal and the perfect crystal, in our DFT code (84 atoms): 241 s on 16 vCPUs (AMD EPYC).", "RPBE single point of the cleaved cell, in our DFT code (84 atoms): 411 s on 16 vCPUs (AMD EPYC)."]}